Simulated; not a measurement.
{"material": "amorphous Sn₃₉In₂₂Zn₂₂Al₁₇ oxide", "nominal_atomic_percent": {"Al": 6.58, "In": 8.51, "O": 61.32, "Sn": 15.09, "Zn": 8.51}, "how_its_cells_were_made": "The learned potential PET-MAD-S 1.6 cooled 6 melts of about 100 atoms (starting temperature 3400 to 4000 K) at 76 to 89 K/ps, with its pressure corrected to DFT's, to 45% of their starting temperature, and then to 300 K in a few ps. VASP, in r²SCAN+rVV10 without spin, then relaxed each glass's atoms and volume at 0 K. Springs kept the hot anions from pairing. So fast a quench leaves more disorder than a real glass has, and the composition may really crystallise or unmix.", "cell": "Number 4 of 6. One cell's values scatter about the glass's.", "atoms_in_the_cell": {"Al": 6, "In": 8, "O": 60, "Sn": 15, "Zn": 9}, "structure": {"method": "A learned potential's quench, last relaxed in r²SCAN+rVV10 by our DFT code.", "cubic_cell_side_angstrom": 10.686, "positions_angstrom": {"Al": [[1.2, 6.66, 8.52], [7.49, 2.16, 9.51], [5.16, 9.09, 2.17], [2.1, 1.3, 2.19], [5.17, 4.07, 0.56], [1.52, 6.7, 4.34]], "In": [[8.47, 2.87, 6.56], [1.88, 4.22, 0.1], [6.68, 7.31, 7.5], [9.11, 10.6, 7.77], [1.46, 8.7, 6.59], [9.06, 4.93, 9.14], [8.68, 10.25, 1.11], [0.07, 3.83, 3.62]], "O": [[3.89, 1.78, 2.19], [3.04, 7.04, 0.17], [2.07, 4.61, 6.07], [7.55, 1.36, 7.77], [5.24, 5.61, 7.48], [10.41, 2.59, 5.36], [0.66, 8.35, 4.57], [4.44, 3.72, 5.01], [2.01, 10.24, 1.31], [10.17, 10.63, 10.12], [5.79, 8.36, 5.91], [4.03, 4.26, 9.75], [3.12, 9.86, 6.56], [6.57, 9.24, 3.28], [10.59, 10.09, 6.41], [1.33, 8.41, 8.78], [3.75, 8.72, 3.15], [5.31, 0.31, 5.11], [7.54, 8.57, 0.42], [5.54, 7.8, 9.21], [6.06, 2.66, 10.59], [0.03, 8.45, 0.87], [9.18, 2.83, 10.23], [2.09, 1.64, 6.51], [0.46, 5.71, 9.77], [10.02, 4.38, 7.31], [7.53, 0.48, 10.23], [1.53, 7.22, 2.56], [0.37, 4.7, 1.59], [1.25, 2.16, 0.8], [8.77, 5.73, 0.39], [3.01, 5.57, 3.74], [1.46, 3.25, 8.97], [8.74, 3.59, 2.95], [8.46, 6.45, 7.86], [5.37, 7.35, 1.83], [6.97, 2.48, 4.87], [4.53, 2.31, 7.55], [5.68, 5.88, 4.64], [0.36, 6.95, 7.01], [2.85, 7.29, 5.49], [7.65, 6.29, 2.91], [5.15, 10.09, 0.75], [8.11, 10.53, 5.54], [8.48, 7.62, 5.34], [7.3, 0.93, 2.19], [9.61, 9.83, 2.92], [5.96, 5.55, 10.62], [2.83, 6.28, 8.08], [1.85, 2.82, 3.29], [5.69, 3.92, 2.39], [7.4, 3.72, 8.5], [5.06, 10.49, 8.41], [7.52, 9.25, 8.13], [10.23, 1.75, 7.88], [1.99, 0.45, 9.26], [8.1, 4.73, 5.51], [3.54, 4.65, 1.41], [0.05, 5.7, 4.52], [1.43, 0.29, 3.57]], "Sn": [[6.76, 7.52, 4.32], [0.87, 9.21, 2.72], [3.68, 3.61, 3.19], [3.44, 6.76, 2.11], [7.06, 4.35, 3.83], [7.15, 6.72, 1.0], [3.84, 5.53, 5.94], [6.26, 9.63, 9.77], [3.36, 0.72, 7.81], [4.26, 6.28, 9.41], [7.04, 0.55, 4.07], [1.23, 9.54, 10.32], [9.52, 6.05, 6.12], [0.31, 1.77, 9.74], [1.0, 3.24, 6.97]], "Zn": [[5.44, 3.75, 8.37], [0.78, 0.85, 5.27], [9.5, 9.26, 4.89], [4.09, 9.11, 5.07], [6.32, 10.35, 6.82], [0.0, 6.52, 0.93], [5.11, 2.13, 5.76], [5.57, 1.3, 1.22], [9.24, 3.88, 1.17]]}}, "density": {"method": "The volume that VASP's r²SCAN+rVV10 gave after the learned potential's quench.", "known_error": "It was 4% from the measured density (root mean square) in 45 oxide glasses and dense films.", "g_per_cm3": 6.0}, "thermal_conductivity": {"method": "Calculated by the harmonic theory of Allen and Feldman, in r²SCAN+rVV10 without spin, by our plane-wave PAW DFT code. That relaxed the cell's atoms again at its volume, to 0.003 eV/Å, and found its force constants by perturbation theory, at 500 eV and Γ. They were interpolated to 4×4×4 wavevectors, with the long-ranged forces of the Born charges. A mode's diffusivity sums its couplings to the others by the heat flux, and we gave that sum's delta function a Gaussian's standard deviation of 1.1 meV, which is four spacings of the lower half of the modes. The modes have Bose–Einstein statistics, and the structure is frozen at every temperature. Anharmonicity, the long free paths of sound waves, any electrons' heat and a film's interfaces are left out.", "known_error": "It usually reads low, and it failed its check on films. For about 55 bulk oxide glasses at room temperature, it gave a median 0.8 of the measured value, and 0.65 to 1.1 for eight in ten. About a quarter of those were measured as diffusivities, which we multiplied by our own heat capacities. For 19 oxide and nitride films the median was 0.8 too, but that range was 0.5 to 1.6, and it predicted the changes between one laboratory's films no better than assuming none. In–Zn and In–Ga–Zn oxides read 0.45 to 0.75, and no oxide of Hf or Zr could be checked. Other temperatures are nearly unchecked, and the cold values can be much lower still, as Si₃N₄'s was at 100 K.", "at_300_k_w_per_m_k": 0.791, "along_x_y_and_z_at_300_k_w_per_m_k": [0.744, 0.789, 0.841], "by_temperature_w_per_m_k": {"100 K": 0.427, "150 K": 0.569, "200 K": 0.67, "250 K": 0.741, "300 K": 0.791, "400 K": 0.854, "500 K": 0.888, "600 K": 0.909}}, "dielectric_response": {"method": "Perturbation theory in r²SCAN+rVV10 by our DFT code, on a shifted 2×2×2 mesh, with the ions' part from the harmonic modes at Γ. One soft mode can dominate that part in a cell.", "known_error": "These weren't themselves checked against measurements. In 356 oxide cells both constants were a median 2% above those of a method in VASP, whose static constant erred by about 25% against measured oxides. That one was 1.6 to 1.8 times too high for five of nine films with much La or Zr, and only 0.4 to 0.6 of the four highest measured constants, those of Nb₂O₅, SrTa₂O₆, LaLuO₃ and a bismuth borate.", "electronic_dielectric_constant": 4.03, "static_dielectric_constant": 14.3, "mean_born_charges_e": {"Al": 2.88, "In": 3.33, "O": -2.05, "Sn": 3.97, "Zn": 2.18}}, "run_times": ["r²SCAN+rVV10 relaxation, perturbation theory with a field and Allen–Feldman sums in our DFT code (98 atoms): 517 s on 16 vCPUs (AMD EPYC)."]}